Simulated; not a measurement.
{"formula": "CeCo3B2", "space_group": "P6/mmm", "property": "relaxed structure and ground state", "method": {"name": "BLYP", "program": "dft", "in_general": "The crystal is relaxed with density functional theory in a plane-wave PAW code, using BLYP, a GGA functional, with spin. DFT starts from a learned potential's guess (PET-MAD or PET-OMat) where that lies near the starting structure, and from the starting structure too where the guess goes far. A few collinear magnetic orders are tried wherever a moment survives, and the relaxation keeps the starting symmetry unless such an order lowers it. All this is at 0 K, for perfectly ordered crystals, without zero-point energy, spin–orbit coupling, a Hubbard U or long-range dispersion forces."}, "notes": ["Ce's 4f electrons are in the valence. Functionals often place such levels poorly, and we haven't tested BLYP on them."], "values": {"volume_Å3_per_atom": 11.57, "density_g_per_cm3": 8.1, "formation_energy_eV_per_atom": -0.415, "band_gap_eV": 0.0, "magnetic_order": "none"}, "structure": {"cell": {"a": 5.119, "c": 3.059}, "sites": [["Ce", "1a", 0, 0, 0], ["Co", "3g", 0.5, 0, 0.5], ["B", "2c", "1/3", "2/3", 0]], "relaxed_in": "BLYP", "starting_structure": "a measured one from the Crystallography Open Database", "before_relaxation": {"space_group": "P6/mmm", "cell": {"a": 5.061, "c": 3.038}, "sites": [["Ce", "1a", 0, 0, 0], ["Co", "3g", 0.5, 0, 0.5], ["B", "2c", "1/3", "2/3", 0]]}}, "measured": ["Measured at an unlisted temperature: a = 5.061 Å and c = 3.038 Å (Monatshefte für Chemie 104, 1623, 1973; COD 1510931). The relaxed volume is 3.0% larger."], "notes_on_the_results": {"notes": ["Relaxed CeCo₃B₂: space group P6/mmm, 6 atoms in the primitive cell, 11.57 Å³ per atom, 8.10 g/cm³", "Neighbours: Ce has 6 B at 2.96 Å, 12 Co at 2.98 Å and 2 Ce at 3.06 Å. Co has 4 B at 2.13 Å, 4 Co at 2.56 Å and 4 Ce at 2.98 Å. B has 6 Co at 2.13 Å and 3 Ce at 2.96 Å [BCo₆Ce₃ tricapped trigonal prism].", "Formation energy: −0.415 eV per atom, from fcc Ce (space group Fm-3m), ferromagnetic hcp Co (space group P6_3/mmc) and α-rhombohedral B (space group R-3m).", "Magnetism: no moments. No lower state came from starting with parallel or opposed spins.", "Band gap (BLYP): none, so it is a metal. The density of states at the Fermi level, averaged over about 0.1 eV, is 0.53 per eV per atom."]}, "run_times": {"this_calculation": ["BLYP single point, 15 runs: from 2 s (6 atoms, 588 k-points, light settings) to 2.6 min (12 atoms, 294 k-points, spin-polarised, light settings) on 4 vCPUs, summing to 7.9 min.", "BLYP relaxation, 2 runs (6 atoms): 12 s (768 k-points, 6 steps) and 19 s (1,600 k-points, 5 steps) on 4 vCPUs (AMD EPYC).", "BLYP single point with band energies (6 atoms, 832 k-points, bands at 255 k-points): 8 s on 4 vCPUs (AMD EPYC).", "Together these used 34 vCPU-minutes."]}}